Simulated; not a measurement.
{"formula": "C8H14K2O12", "space_group": "P2_1/c", "property": "refractive index and optical absorption", "method": {"name": "r²SCAN+rVV10 by independent particles, moved to HSE06's gap, without excitons, local fields, phonons or spin–orbit coupling", "program": "dft", "known_error": "In our tests on 54 crystals with direct gaps over 1.2 eV, it missed the refractive index measured below the gap by 3% on average, while Abbe numbers were about a quarter too high, and absorption near the edge was often only half the measured."}, "notes": ["Local fields, which are strong in a molecule or a molecular ion, would lower the index most along its bonds, and can halve the birefringence, though they hardly changed a carbonate's.", "The onsets share the error of HSE06's gap. In our tests on 19 crystals other than halides to which it gave over 6 eV, HSE06 missed the measured gap, mostly an edge of absorption, by 0.65 eV on average, and was usually too narrow.", "Coordinates of k are in the reciprocal axes of the conventional cell.", "The remaining notes are on the crystal's structure and ground state.", "The gap in r²SCAN+rVV10 is typically 20 to 30% too narrow, by our tests."], "structure": {"cell": {"a": 8.301, "b": 13.498, "c": 6.303, "beta": 103.44}, "sites": [["K", "4e", 0.0398, 0.1494, 0.3837], ["H", "4e", 0.0261, 0.0823, 0.8543], ["H", "4e", 0.1539, 0.5612, 0.7764], ["H", "4e", 0.2497, 0.6886, 0.582], ["H", "4e", 0.2608, 0.7251, 0.9285], ["H", "4e", 0.265, 0.5156, 0.4862], ["H", "4e", 0.4141, 0.2287, 0.524], ["H", "4e", 0.4153, 0.5577, 0.2205], ["C", "4e", 0.3275, 0.137, 0.0096], ["C", "4e", 0.3742, 0.0303, 0.9966], ["C", "4e", 0.4749, 0.0034, 0.8231], ["C", "4e", 0.4988, 0.5867, 0.8255], ["O", "4e", 0.0384, 0.5433, 0.7658], ["O", "4e", 0.182, 0.7287, 0.4672], ["O", "4e", 0.1866, 0.1647, 0.013], ["O", "4e", 0.3545, 0.6158, 0.8238], ["O", "4e", 0.3714, 0.1234, 0.5545], ["O", "4e", 0.4513, 0.198, 0.0192]], "relaxed_in": "r²SCAN+rVV10", "starting_structure": "a measured one from the Crystallography Open Database"}, "values": {"refractive_index_at_long_wavelengths": 1.56, "electronic_permittivity": 2.42, "refractive_index_at_589_nm": 1.57, "refractive_index_at_589_nm_by_polarisation": {"at 4° from c": 1.51, "along b": 1.55, "nearly perpendicular to the bc plane": 1.65}, "birefringence_at_long_wavelengths": 0.134, "birefringence_at_589_nm": 0.141, "abbe_number": 62, "onset_of_direct_absorption_at_1_per_μm_eV": 6.34, "onset_above_band_gap_eV": 0.19, "onset_of_direct_absorption_at_10_per_μm_eV": 7.02, "direct_absorption_at_589_nm_per_μm": 0, "efficiency_of_an_ideal_solar_cell_0.5_μm_thick_by_direct_absorption_percent": 0.0}, "ground_state": {"method": "r²SCAN+rVV10", "program": "dft", "energy_above_hull_meV_per_atom": 100, "magnetic_order": "none"}, "notes_on_the_results": {"notes": ["Every transition is moved up by 1.31 eV, which makes the least direct gap 6.22 eV, as in HSE06. The band gap in HSE06 is 6.16 eV, and without phonons nothing is absorbed between the two.", "The transition across r²SCAN+rVV10's least direct gap, at the zone-boundary point k = (0.5, 0, 0), is forbidden or nearly so: its Kane energy 2|p|²/m is under 0.01 eV. The first transition at that point whose mean Kane energy is 1 eV or more lies 1.52 eV higher.", "Some polarisation reaches 1 per μm at 6.25 eV, and each has done so by 6.42 eV. But they don't all reach it at once until 6.60 eV.", "Up to 13 eV, the mean ε₂, smoothed by 0.1 eV, has 6 peaks, of which the lowest in energy and the most prominent are 0.63 at 7.2 eV, 2.1 at 7.9 eV, 2.2 at 8.4 eV and 1.6 at 9.2 eV."]}, "run_times": {"this_property": ["HSE06 single point with band energies (72 atoms, 8 k-points, bands at 5 k-points): 31 s on 32 vCPUs (AMD EPYC).", "r²SCAN+rVV10 single point with independent-particle optics (72 atoms, 36 k-points, 18-point k-mesh for the optics, 305 bands, k·p interpolation between the k-points): 57 s on 16 vCPUs (AMD EPYC).", "r²SCAN+rVV10 single point with independent-particle optics (72 atoms, 36 k-points, 1 k-point for the optics, 115 empty bands): 52 s on 16 vCPUs (AMD EPYC).", "Together these used 46 vCPU-minutes."]}}